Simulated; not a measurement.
{"formula": "MgCuZn", "space_group": "Imma", "property": "optical response and colour of a metal", "method": {"name": "r²SCAN", "program": "dft", "known_error": "In our tests on 21 metals, its reflectance near 633 nm missed the measured one by 4 percentage points in the median, but by 19 to 28 in copper, TiN and AuAl₂, and in an earlier test by 38 in VN."}, "notes": ["The spectrum is that of independent particles, without local fields or spin–orbit coupling. The free electrons' damping isn't calculated, but taken as 0.1 eV. The transitions between bands are smeared by 0.1 eV, and their lifetimes, which would smooth peaks and dips, are left out.", "A reflectance is a flat surface's at normal incidence, and the colour is that of its mirror reflection in daylight. They and ε are means over polarisations. The film is free-standing and has that mean ε, and the sunlight is AM1.5G. The sphere is far smaller than the wavelength, and a value for a range is a mean over photon energy. The dip is the lowest clear local minimum from 390 to 750 nm, and its place is only rough.", "r²SCAN puts the filled d bands of Cu too high, so any transitions from them begin too low, in a true metal by some tenths of an eV.", "The lowest plasmon is taken as the first energy at which ε₁ rises through zero with an ε₂ under 2, or under 5 if that zero is sharp. The strongest peak of energy loss can lie far higher. Over 8 eV ε₁ often grazes zero, so the plasmon can be many eV wide, and another zero could have counted. Its energy hasn't been tested against measurement."], "structure": {"cell": {"a": 5.007, "b": 5.054, "c": 7.041}, "sites": [["Mg", "4e", 0, 0.25, 0.628], ["Cu", "4a", 0, 0, 0], ["Zn", "4c", 0.25, 0.25, 0.25]], "relaxed_in": "r²SCAN", "starting_structure": "a calculated one from the Materials Project"}, "values": {"unscreened_plasma_energy_of_free_electrons_eV": 6.55, "least_unscreened_plasma_energy_over_polarisations_eV": 6.28, "polarisation_of_plasmon_and_onset": "none, as they are those of the mean ε", "lowest_plasmon_eV": 12.24, "interband_onset_eV": null, "reflectance_percent": {"450 nm": 61, "550 nm": 71, "633 nm": 74, "650 nm": 75}, "permittivity_at_633_nm": {"ε1": -18, "ε2": 18}, "dip_in_reflectance": {"wavelength_nm": 460, "reflectance_percent": 61}, "interband_ε2": {"0.5 eV": 43, "0.75 eV": 49, "1 eV": 56, "1.25 eV": 54, "1.5 eV": 31, "2 eV": 17, "3 eV": 12, "5 eV": 3.4}, "plasmonic_quality_−ε1/ε2_at_633_nm": 0.99, "colour_CIELAB": {"L*": 87, "a*": 1, "b*": 7, "C*": 7}, "sunlight_absorbed_by_an_opaque_piece_percent": 26, "daylight_through_a_10_nm_film_percent": 24, "width_of_hyperbolic_range_eV": 0.0, "absorption_of_a_small_sphere_in_water_um2_per_um3": {"400 to 700 nm": 15, "700 to 1350 nm": 2.5}, "mean_interband_ε2_from_800_to_2500_nm": 49}, "ground_state": {"method": "r²SCAN", "program": "dft", "energy_above_hull_meV_per_atom": 0, "magnetic_order": "none"}, "notes_on_the_results": {"notes": ["The free electrons' plasma energy is 6.55 eV (6.6 along a, 6.3 along b and 6.7 along c). With the transitions between bands, the lowest plasmon lies at 12.24 eV, where the mean ε₁ rises through zero and ε₂, with the free electrons' part, is 0.79.", "Up to 8 eV, the mean ε₂ of the transitions between bands has a local peak of 62 at 1.1 eV. It is already over 1 at 0.3 eV, the lowest energy that is looked at, so no onset is given. A clear window, in which it stays under 1 just above the plasmon, is looked for only where the plasmon lies under 5 eV.", "At 633 nm, depending on the polarisation, it reflects 75% along a, 73% along b and 75% along c, a contrast of 2 points.", "The absorption of a small sphere of it in water has no strong, clear peak between 0.5 and 5 eV, but rises to 135 μm² per μm³ by 5 eV. The sphere's plasmon needs ε₁ near −3.5 and a small ε₂."]}, "run_times": {"this_property": ["r²SCAN single point with independent-particle optics (6 atoms, 9×9×9 k-mesh, 28 empty bands): 14 min on 4 vCPUs (AMD EPYC)."]}}